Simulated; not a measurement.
{"defect": "interstitial F", "stack": "monoclinic HfO₂(010) between TiN(001) electrodes", "series": ["Interstitial F, in a stack of monoclinic HfO₂(010) between TiN(001) electrodes, by its depth", "Interstitials at interface 1, in a stack of monoclinic HfO₂(010) between TiN(001) electrodes, by the element", "Interstitial F at the interface, for monoclinic HfO₂ between electrodes, by the electrode"], "model": "The clean cell has 288 atoms and an area of 107 Å², with sides of 10.6 and 10.7 Å. It repeats the electrode and the oxide with no vacuum, so it's a shorted capacitor with two interfaces, whose outer planes of metal are 21.5 Å apart. The electrode is 5 atomic planes of rock-salt TiN(001). It's strained by +2.5% and −3.0% in the plane, to fit the oxide, which has r²SCAN's lattice. The oxide has its exact formula, with no further oxygen for the electrode. From interface 1 to 2, its planes of 8 cations have 12, 12, 16, 16, 16, 16, 13 and 11 O atoms before, between and after them. The electrode has drawn O outwards, so that the oxide's outer layers are rebuilt and have O vacancies of their own. The learned potential PET-MAD annealed its faces from 2200 K, with springs that kept the electrode whole and the layers from mixing. r²SCAN took the lowest of 3 such stacks, tried 14 local disturbances on it (none of the last round lowered it by over 0.06 eV), and relaxed its atoms and period. It is one model, and a real interface has many structures. ", "method": "Plane-wave PAW DFT, with waves that fade out about a cutoff of 510 eV and end at 561, a shifted 2×2×1 k-mesh and 0.2 eV of Gaussian smearing, extrapolated to none. The meta-GGA r²SCAN relaxed all the atoms. The screened hybrid HSE06, the meta-GGA LAK and the GGA PBEsol are single points on its structures. Each functional's last run had a search for lower electronic states, and a free spin unless a note says otherwise. A hybrid gives the oxide the widest gap of these, and is the least suited to the metal. The learned potential PET-MAD tried it in 14 voids of this region, and relaxed 30 more starts around the best. r²SCAN relaxed 6 of the resulting forms. Before r²SCAN's lowest form was chosen, another learned potential relaxed 64 distortions of the best so far, and r²SCAN relaxed 1 of the new forms that it gave. The lattice is the clean stack's. Every formation energy includes r²SCAN's step to a 4×4×1 mesh, which is +0.02 eV. The oxide's band edges are its bulk's in the same functional, lined up by the potential at its inner atoms. The cell is neutral, so any charge on the defect comes from the electrodes, whose Fermi level sets it. Every value is for this cell's 9.4 × 10¹³ defects per cm², with no correction to a lone defect. Inside the oxide that density favours smaller charges, lowers a positive defect's levels and raises a negative one's. No value has vibrations or temperature.", "known_errors": "Against 10 measured barriers for electrons, in stacks with stoichiometric interfaces, HSE06 was 1.34 eV off on average (42% of their size), mostly too low. That failed our check, as it did no better between like cases than predicting no change. Against 8 measured barriers for electrons, in stacks with oxidised interfaces, HSE06 was 0.80 eV off on average (25% of their size), mostly too low. That failed our check, as it did no better between like cases than predicting no change. A defect's shift of the barrier had the measured sign in 9 of 9 cases in HSE06, as a median over sites, though 7 of those medians were under 0.1 eV. No formation energy or size of a shift was checked. Where this model's barriers differ from a real gate's, a defect inside the oxide can take another charge there, and its energy differs by about its charge times that. In r²SCAN, doubling the cell's area (at one k-point) lowered the formation energies of charged defects inside the oxide by 0.07 to 0.21 eV in HfO₂ (four cases, averaging 3.5% of their mean size) and by 0.4 to 0.5 eV in SiO₂ (three, 23%). It moved two in amorphous Al₂O₃ by −0.1 and +0.7 eV, the second of which had rebuilt the small cell's glass, and two at an interface by up to 0.06 eV. A harder search, from other random starts, agreed within 0.02 eV in 22 of 23 sampled cases, and lowered one O vacancy in a glass by 1.4 eV (23%). Both used only PET-MAD. Further starts from another learned potential lowered 5 of 50 cases by over 0.1 eV, by a median of 0.4 eV (19%) and up to 4.8, and the method says whether this case had those. No search annealed, so a lower form can still be missed, above all in a glass.", "notes": ["In r²SCAN Hf131 has left its site, 2.3 Å from the electrode's outer plane at interface 1, for a place 2.0 Å away and 3.4 Å from the electrode's outer plane at interface 1, in the monoclinic HfO₂. So the values are of the defect together with that rearrangement.", "In r²SCAN the bonding also changed over 5 Å from the defect (N102–Hf136 and O140–Hf158), which is particular to this model, and the bands' shifts include that dipole.", "The clean oxide has filled states of its own in its gap, 0.6 eV under the Fermi level in r²SCAN.", "So the bands' shifts may include about that much of the stack's own rearrangement."], "conventions": "A formation energy exchanges atoms with F₂ molecules. Edges and peaks count from the Fermi level, and the near atoms' places from the defect, with z rising through the oxide from interface 1 to 2. The barrier runs from the Fermi level to the oxide's conduction edge. The bands' shift fades towards a far electrode because the two are shorted. The barrier's shift follows that of the bands back to the nearer interface, and a positive one raises the electrode's effective work function. A peak is one in the density of Kohn–Sham states on the oxide's atoms near the defect, between −5 and +2.8 eV, and isn't a charge transition level. An orbital of both spins that lay wholly on those atoms would count as two states.", "formation_energy_eV": {"HSE06": -5.29, "LAK": -5.97, "r²SCAN": -5.52, "PBEsol": -4.95}, "agreement_of_the_functionals": {"formation_energy": "the same sign in all, with a spread of 1.02 eV, or 19% of its mean size", "shift_of_the_barrier": "the same sign in all, with a spread of 0.08 eV, or 23% of its mean size"}, "relaxed_structure": {"r²SCAN": {"bonds_angstrom": {"F289": {"Hf131": 2.06, "Ti120": 2.16, "Hf135": 2.26}}, "new_bonds_between_host_atoms_angstrom": {"N102–Hf136": 2.61, "Hf131–O151": 1.98, "O138–Hf153": 2.18, "O139–Hf153": 2.56, "O139–Hf160": 2.18, "O140–Hf158": 2.3, "O148–Hf159": 2.17}, "broken_bonds_angstrom": {"N99–Hf131": 3.88, "Ti120–O139": 4.5, "O121–Hf131": 4.14, "O127–Hf131": 3.8, "Hf136–O151": 2.89, "O148–Hf160": 3.99, "Hf153–O169": 2.99}, "largest_move_of_a_host_atom_angstrom": {"within 5 Å": 2.35, "beyond": 0.69}, "near_atoms_angstrom": {"F289": [0.0, 0.0, 0.0], "Hf131": [-1.45, -0.58, 1.35], "Ti120": [-0.19, -0.08, -2.15], "Hf135": [2.05, -0.63, 0.73], "O139": [-1.22, 2.17], "O124": [2.21, 1.42, -0.01], "N117": [1.86, -0.54, -1.97], "N108": [0.1, 1.99, -2.05], "O127": [1.53, -2.54, 0.02], "N109": [-2.23, 0.31, -2.0], "N99": [-0.5, -2.19, -2.05], "O143": [-2.58, -1.73, 0.14], "O152": [2.19, 0.6, 2.4], "Ti119": [2.18, 1.47, -2.07], "O123": [-2.21, 2.54, 0.1], "O151": [-2.68, 0.7, 2.23], "Ti113": [-1.96, 2.37, -1.9]}}}, "other_minima_without_the_electronic_search": {"r²SCAN": [{"eV_higher": 0.33, "bonded_to": "two Hf and one Ti"}, {"eV_higher": 0.43, "bonded_to": "two Hf and one Ti"}, {"eV_higher": 0.76, "bonded_to": "three Hf and one Ti"}, {"eV_higher": 1.42, "bonded_to": "two Hf and one Ti"}, {"eV_higher": 1.72, "bonded_to": "two Hf and one Ti"}, {"eV_higher": 1.81, "bonded_to": "two Hf and one Ti"}]}, "electrons": {"HSE06": {"oxide_edges_nearest_the_defect_in_the_clean_stack_eV": {"valence": -4.67}, "those_edges_as_the_layer_of_defects_shifts_them_eV": {"valence": -4.44, "conduction": 1.24}, "peaks_that_it_adds_in_that_gap": "none found", "bader_electrons_gained_by_the_electrode": -0.46, "bader_charges": {"Hf131": 2.71, "Ti120": 1.92, "Hf135": 2.8}, "their_changes_from_the_clean_stack": {"Hf131": 0.15, "Ti120": -0.02, "Hf135": 0.05}, "spin_on_the_near_atoms_muB": 0.0, "shift_of_the_oxide's_bands_eV_by_distance_from_that_interface": {"5 Å": 0.23, "8 Å": 0.29, "11 Å": 0.25, "14 Å": 0.2, "17 Å": 0.12}}, "LAK": {"oxide_edges_nearest_the_defect_in_the_clean_stack_eV": {"valence": -3.98}, "those_edges_as_the_layer_of_defects_shifts_them_eV": {"valence": -3.76, "conduction": 1.05}, "peaks_that_it_adds_in_that_gap": [{"eV": 0.92, "state": "empty", "states_on_the_near_atoms": 0.7, "mostly_on": ["Hf131", "O151", "F289", "O139"]}], "bader_electrons_gained_by_the_electrode": -0.49, "bader_charges": {"Hf131": 2.7, "Ti120": 1.94, "Hf135": 2.81}, "their_changes_from_the_clean_stack": {"Hf131": 0.12, "Ti120": -0.01, "Hf135": 0.05}, "spin_on_the_near_atoms_muB": 0.0, "shift_of_the_oxide's_bands_eV_by_distance_from_that_interface": {"5 Å": 0.22, "8 Å": 0.28, "11 Å": 0.23, "14 Å": 0.18, "17 Å": 0.11}}, "r²SCAN": {"oxide_edges_nearest_the_defect_in_the_clean_stack_eV": {"valence": -3.81}, "those_edges_as_the_layer_of_defects_shifts_them_eV": {"valence": -3.6, "conduction": 0.98}, "peaks_that_it_adds_in_that_gap": "none found", "bader_electrons_gained_by_the_electrode": -0.45, "bader_charges": {"F289": -0.81, "Hf131": 2.65, "Ti120": 1.88, "Hf135": 2.76}, "their_changes_from_the_clean_stack": {"Hf131": 0.14, "Ti120": -0.01, "Hf135": 0.05}, "spin_on_the_near_atoms_muB": 0.0, "shift_of_the_oxide's_bands_eV_by_distance_from_that_interface": {"5 Å": 0.2, "8 Å": 0.27, "11 Å": 0.22, "14 Å": 0.18, "17 Å": 0.11}}, "PBEsol": {"oxide_edges_nearest_the_defect_in_the_clean_stack_eV": {"valence": -3.33}, "those_edges_as_the_layer_of_defects_shifts_them_eV": {"valence": -3.14, "conduction": 0.83}, "peaks_that_it_adds_in_that_gap": "none found", "bader_electrons_gained_by_the_electrode": -0.42, "bader_charges": {"F289": -0.78, "Hf131": 2.55, "Ti120": 1.77, "Hf135": 2.64}, "their_changes_from_the_clean_stack": {"Hf131": 0.15, "Ti120": -0.01, "Hf135": 0.05}, "spin_on_the_near_atoms_muB": 0.0, "shift_of_the_oxide's_bands_eV_by_distance_from_that_interface": {"5 Å": 0.18, "8 Å": 0.24, "11 Å": 0.19, "14 Å": 0.15, "17 Å": 0.09}}}, "run_times": ["survey of an interstitial's places with the learned potential PET-MAD (289 atoms): 226 s on 16 vCPUs (AMD EPYC).", "search of the defect's forms with the learned potential PET-MAD (289 atoms): 392 s on 16 vCPUs (AMD EPYC).", "relaxation with r²SCAN, 9 runs (288 to 289 atoms): 193 to 1,175 s each on 16 vCPUs (AMD EPYC, Intel Xeon).", "single point with r²SCAN, 4 runs (288 to 289 atoms): 371 to 1,147 s each on 32 vCPUs (AMD EPYC, Intel Xeon).", "relaxations with a learned potential, and not DFT (289 atoms): 15 s on one shared H100.", "single point with HSE06, 2 runs (288 to 289 atoms): 215 to 235 s each on one H200.", "single point with LAK, 2 runs (288 to 289 atoms): 1,003 to 1,243 s each on 32 vCPUs (AMD EPYC, Intel Xeon).", "single point with PBEsol, 2 runs (288 to 289 atoms): 452 to 858 s each on 32 vCPUs (AMD EPYC, Intel Xeon)."]}